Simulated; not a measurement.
{"formula": "KPd2F5", "space_group": "Pnma", "property": "band gap and magnetic moments under pressure", "method": {"name": "r²SCAN, from cells of slightly less and more volume with the shape and atoms relaxed, at 0 K", "program": "dft", "known_error": "In our tests of r²SCAN on nine mostly stiff crystals without moments, the gap's dE/d ln V was on average 1.0 eV from the measured one and its dE/dP 7 meV per GPa, though a soft crystal's error per GPa can be many times that, and those tests say nothing of a magnet's slopes."}, "notes": ["The remaining notes are on the crystal's structure and ground state.", "r²SCAN can choose the wrong magnetic order, or give one to a crystal that really has none."], "caution": "Some of these results are doubtful; see the notes after them.", "values": {"gap_slope_with_pressure_meV_per_GPa": 12.1, "gap_slope_with_log_volume_eV": -0.4, "least_direct_gap_slope_with_log_volume_eV": -0.28, "log_moment_slope_with_log_volume": 0.0, "hydrostatic_bulk_modulus_GPa": 33.5}, "structure": {"cell": {"a": 6.122, "b": 7.465, "c": 10.635}, "sites": [["K", "4c", 0.0146, 0.25, 0.3684], ["Pd", "4a", 0, 0, 0], ["Pd", "4c", 0.194, 0.25, 0.7145], ["F", "4c", 0.0464, 0.25, 0.099], ["F", "8d", 0.1838, 0.0674, 0.5808], ["F", "8d", 0.2101, 0.0562, 0.8405]], "relaxed_in": "r²SCAN", "starting_structure": "a calculated one from the Materials Project"}, "ground_state": {"method": "r²SCAN", "program": "dft", "energy_above_hull_meV_per_atom": 8, "band_gap_eV": 1.04, "magnetic_order": "antiferromagnetic"}, "notes_on_the_results": {"notes": ["With 2% less and more volume (steps of 0.02 in ln V), and the shape and atoms relaxed, in the same magnetic order, the pressure changes by +0.72 and −0.61 GPa, which is a bulk modulus of 33.5 GPa. Each 1% of volume changes a by 0.61%, b by 0.22% and c by 0.16%.", "The r²SCAN gap changes by +6 meV when squeezed and by −10 meV when stretched, so dE/d ln V is −0.40 eV and dE/dP is 12.1 meV per GPa.", "The least direct gap changes by +4 meV when squeezed and by −7 meV when stretched, so its dE/d ln V is −0.28 eV and its dE/dP is 8.4 meV per GPa.", "The integral of the spin density's size, which is 0.26 μB per atom, changes by −0.02% when squeezed and by −0.01% when stretched, so d ln m/d ln V is 0.00.", "A slope of under 1 eV in the volume is within the method's error, so even its sign is unsure.", "The remaining notes are on the crystal's structure and ground state.", "Without a U, the gap in r²SCAN of a compound with moments on an open d shell can be several times too narrow."]}, "run_times": {"this_property": ["r²SCAN relaxation in a fixed cell, 6 runs (32 atoms, 90 k-points, spin-polarised): from 61 s to 1.8 min (both of those: 4 steps) on 16 vCPUs, summing to 8.4 min.", "r²SCAN single point with band energies, 3 runs (32 atoms, 90 k-points, spin-polarised): from 29 s (bands at 40 k-points) to 1.8 min (bands at 69 k-points) on 16 vCPUs, summing to 2.9 min.", "Together these used 3.0 vCPU-hours."]}}